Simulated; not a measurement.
{"formula": "NaAg2AcF8", "space_group": "I422", "property": "magnetic ground state among collinear orders", "method": {"name": "r²SCAN", "program": "dft", "known_error": "On insulators without a U in our tests, it told rightly whether a magnet has a net moment or is an antiferromagnet in 124 of 135, missed measured ordered moments by 0.4 μB on average, and gave an order to 9 of 22 that really have none."}, "notes": ["The moments are spins alone, and a site's is that within a sphere whose radius is about 0.4 of its atom's shortest bond.", "The values with spin–orbit coupling rest on a further run, with no atom moved and the spins started along c. All the others leave it out."], "caution": "Some of these results are doubtful; see the notes after them.", "structure": {"cell": {"a": 5.693, "c": 11.228}, "sites": [["Na", "2a", 0, 0, 0], ["Ag", "4d", 0, 0.5, 0.25], ["Ac", "2b", 0, 0, 0.5], ["F", "16k", 0.192, 0.3136, 0.6218]], "relaxed_in": "r²SCAN", "starting_structure": "a calculated one, made by putting other elements into a structure from the Materials Project or the Crystallography Open Database and relaxing it with the learned potential PET-OMat"}, "values": {"magnetic_order": "antiferromagnetic", "kind_of_order_is_decided_in_this_method": true, "net_moment_μB_per_formula_unit": 0.0, "site_moments_μB": {"Ag": [0.58, -0.58], "F": [0.1, -0.1]}, "with_spin_orbit": {"sizes_of_spin_moments_μB": {"Ag": 0.58}}, "without_it_on_the_same_k_points": {"sizes_of_spin_moments_μB": {"Ag": 0.58}}, "list_of_orders": [{"order": "the ground state's order (spins opposed in none of the Ag–Ag pairs at 4.03 Å and all at 5.61 Å)", "energy_meV_per_magnetic_atom": -1.9}, {"order": "spins opposed in all of the Ag–Ag pairs at 4.03 Å and none at 5.61 Å", "energy_meV_per_magnetic_atom": -1.2}, {"order": "spins opposed in half of the Ag–Ag pairs at 4.03 Å and all at 5.61 Å", "energy_meV_per_magnetic_atom": -0.9}, {"order": "spins opposed in half of the Ag–Ag pairs at 4.03 Å and none at 5.61 Å", "energy_meV_per_magnetic_atom": -0.9}, {"order": "parallel spins", "energy_meV_per_magnetic_atom": 0}]}, "ground_state": {"method": "r²SCAN", "program": "dft", "energy_above_hull_meV_per_atom": 27}, "notes_on_the_results": {"notes": ["By their coarse meshes of k-points, the list's energies can be several meV off.", "Spins are parallel out to 4.03 Å, and opposed in all of the Ag–Ag pairs at 5.61 Å and in none at 5.69 Å. The spins form alternating (001) layers, 5.6 Å apart.", "This is the lowest state found from eight collinear starts. The list's distances and energies, per Ag, are from rougher runs with fewer k-points, on the structure relaxed from parallel spins. With the full k-points, and relaxed only where that promised a gain, this state lies 1.9 meV per Ag below parallel spins. Relaxing this order promised next to no gain, so its structure is the one to which the parallel start relaxed. The list leaves out further states, from −0.7 up.", "Without a U, the gap in r²SCAN of a compound with moments on an open d shell can be several times too narrow."]}}